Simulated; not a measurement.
{"title": "Ga(CH₃)₃(g) + H* → Ga(CH₃)₂* + CH₄(g), at a surface N adatom on H-covered InN(0001)-2×2 with N adatoms", "sort": "exchange with a surface group", "process": "epitaxy on InN from the vapour, or its doping, pretreatment or contamination", "equation": "Ga(CH₃)₃(g) + H* → Ga(CH₃)₂* + CH₄(g)", "surface": "H-covered InN(0001)-2×2 with N adatoms: the face that ends in In, with one adatom over a hollow and one rest atom in each 2×2 unit. Each dangling bond bears H. The site is a surface N atom. In the equation, * marks a group on the surface.", "molecules": ["trimethylgallium"], "series": [{"series": "exchange with a surface group, as the crystal changes (reaction: Ga(CH₃)₃(g) + H* → Ga(CH₃)₂* + CH₄(g); face: (0001)-2×2 with N adatoms; cover of the other sites: H; at a surface N adatom)", "what_changes": "the crystal", "here": "InN"}, {"series": "exchange with a surface group, as the face changes (reaction: Ga(CH₃)₃(g) + H* → Ga(CH₃)₂* + CH₄(g); crystal: InN; cover of the other sites: H)", "what_changes": "the face", "here": "(0001)-2×2 with N adatoms, at a surface N adatom"}, {"series": "exchange with a surface group, as the reaction changes (crystal: InN; face: (0001)-2×2 with N adatoms; cover of the other sites: H; at a surface N adatom)", "what_changes": "the reaction", "here": "Ga(CH₃)₃(g) + H* → Ga(CH₃)₂* + CH₄(g)"}], "method": {"slab": "The slab has 8 atomic layers, and was built at the bulk's r²SCAN+rVV10 lattice constants. Its lowest two layers are held, as is the underside's ending of H on three dangling bonds in four and BF₃ on the fourth. The top's reconstruction and cover were chosen, and weren't tested against others. For this record DFT relaxed all but the 45 held atoms of the slab's 126 (In₄₈B₃N₅₁H₁₅F₉), in a periodic cell of 12.25 by 12.25 Å at 120° (1.30 nm²) that is 30 Å high.", "dft": "Plane-wave PAW DFT in our DFT code, with a cutoff of 570 eV (around which the plane waves fade out), a 2×2 mesh of k-points shifted from Γ by 0.5 and 0.5 of a step, Gaussian smearing of 0.02 eV and a dipole correction. Each gas is one molecule in a box, at the same cutoff. Structures were converged on r²SCAN+rVV10's own forces, to 0.03 eV/Å unless a doubt says otherwise, by our optimiser, in which a learned potential only chooses the next point. Each energy is then a single point with a search for lower electronic states, magnetic ones included. The values in HSE06-D3(BJ), rev-vdW-DF2 and RPBE are such single points on r²SCAN+rVV10's structures, and not those methods' own minima or saddles. RPBE has no dispersion term, so can put a state that dispersion binds, as it does a large adsorbed molecule, far too high.", "search": "Paths were searched with the potential PET-MAD (PET-MAD-S 1.6, learned from r²SCAN without spin), with D3(BJ) added. From 1 choice of reacting atoms it relaxed 112 poses with the bonds half made, tried to climb from 18 of them to saddles, and drove the bonds from 10 other starts, and found 25 paths, repeats included. 3 of the lowest paths were then tried in DFT. The record gives one that runs downhill from the gas if there is one, and otherwise the lowest, preferring those without side reactions. Each saddle has a negative curvature in DFT, and was followed down on both sides. A lower path, or another reaction altogether, may exist. Any barrier between the gas and the path's start wasn't searched for in DFT.", "zero_point_terms": "They are harmonic, from the vibrations of 18 atoms at and around the reacting bonds, with all the others held. Each is for r²SCAN+rVV10's own states, and needn't suit a method whose value is between others.", "warnings": "The optimiser's points go through the program's interface for dynamics, which can warn of a trajectory's energy whenever the search jumps to an unrelated structure. A real change of electronic state at a given structure shows against its single point, and is then listed as a doubt."}, "known_errors": ["This sort of step hasn't been checked against measurements. Where 17 of our saddles' energies from the gas were set against experiments, mostly for small molecules on silicon and metals, r²SCAN+rVV10 was off by 0.38 eV on average (70% of their mean size), and too low in 16. On the same structures the error was 0.30 eV (55%) in rev-vdW-DF2, 0.28 eV (51%) in RPBE.", "In 94 random steps of this kind, a second search with two to four times the tries found a path more than 0.1 eV lower, or one with no barrier, in 6, where barriers averaged 1.0 eV. Six slower ones hadn't ended, and neither search can find a mechanism that wasn't among its routes.", "On our structures, mostly of non-metals, VASP's single points repeated 133 of r²SCAN+rVV10's barriers to 0.008 eV on average (1% of their mean size), and 159 reaction energies to 0.012 eV (1%). A finer k-mesh moved such values by under 0.01 eV on average (under 1%), and by 0.17 eV at most.", "Energies are electronic ones, extrapolated to no smearing, with no zero-point, thermal or entropy terms and no spin–orbit coupling. They hold for this slab and coverage, and the slab's size wasn't varied for this case."], "doubts": ["Some of these results are doubtful; see the notes after them."], "reacting_bonds": {"site_and_mechanism": "the molecule's C atom bonds to the surface group's H atom, and the rest of the molecule stays on the surface", "bonds_to_form": ["C128–H125"], "bonds_to_break": ["Ga127–C128", "N119–H125"], "pairs_that_the_search_drew_together": ["Ga127–N119"]}, "outcome": "Two saddles were found on the path.", "values": [{"quantity": "barrier", "definition": "The energy of saddle 2 less that of intermediate 1. It's the path's largest rise from a minimum to a later saddle.", "eV": {"r²SCAN+rVV10": 1.79, "HSE06-D3(BJ)": 1.9, "rev-vdW-DF2": 1.7, "RPBE": 1.75}, "agreement": "The slab's 3 methods with dispersion span 0.20 eV, or 11% of r²SCAN+rVV10's value.", "zero_point_term_to_add_eV": {"r²SCAN+rVV10": -0.15}}, {"quantity": "saddle's energy from the gas", "definition": "The energy of saddle 2 less that of the reactants apart. It's negative where the saddle lies below the gas's level.", "eV": {"r²SCAN+rVV10": -0.37, "HSE06-D3(BJ)": -0.48, "rev-vdW-DF2": -0.16, "RPBE": 0.75}, "agreement": "The slab's 3 methods with dispersion agree on the sign, and span 0.32 eV, or 86% of r²SCAN+rVV10's value. RPBE, without dispersion, has the opposite sign to r²SCAN+rVV10.", "zero_point_term_to_add_eV": {"r²SCAN+rVV10": -0.09}}, {"quantity": "reverse barrier, out of an earlier well", "definition": "The energy of saddle 1 less that of intermediate 1. It's the largest such rise on the way back from the path's end. Intermediate 1 comes before the step's own change is complete, and from the path's end back to it the largest rise is only 0.80 eV in r²SCAN+rVV10.", "eV": {"r²SCAN+rVV10": 1.73, "HSE06-D3(BJ)": 1.82, "rev-vdW-DF2": 1.68, "RPBE": 1.66}, "agreement": "The slab's 3 methods with dispersion span 0.14 eV, or 8% of r²SCAN+rVV10's value.", "zero_point_term_to_add_eV": {"r²SCAN+rVV10": -0.01}}, {"quantity": "adsorption energy", "definition": "The energy of the adsorbed complex less that of the reactants apart. It's negative where the gas binds. The value includes a change of the surface's own, in which In6–N119 parted. Only places near the reacting sites were searched.", "eV": {"r²SCAN+rVV10": -0.85, "HSE06-D3(BJ)": -0.94, "rev-vdW-DF2": -0.51, "RPBE": 0.44}, "agreement": "The slab's 3 methods with dispersion agree on the sign, and span 0.43 eV, or 51% of r²SCAN+rVV10's value. RPBE, without dispersion, has the opposite sign to r²SCAN+rVV10.", "zero_point_term_to_add_eV": {"r²SCAN+rVV10": 0.03}}, {"quantity": "reaction energy", "definition": "The energy of the products apart less that of the reactants apart. It's negative where the step releases energy. The surface after was relaxed from this path's end, and may not be in its lowest form.", "eV": {"r²SCAN+rVV10": -0.91, "HSE06-D3(BJ)": -0.98, "rev-vdW-DF2": -0.86, "RPBE": -0.55}, "agreement": "The slab's 3 methods with dispersion agree on the sign, and span 0.12 eV, or 13% of r²SCAN+rVV10's value. RPBE, without dispersion, has the same sign as r²SCAN+rVV10.", "zero_point_term_to_add_eV": {"r²SCAN+rVV10": 0.0}}, {"quantity": "reaction energy before anything leaves", "definition": "The energy of the path's end less that of the reactants apart.", "eV": {"r²SCAN+rVV10": -1.17, "HSE06-D3(BJ)": -1.26, "rev-vdW-DF2": -1.05, "RPBE": -0.42}, "agreement": "The slab's 3 methods with dispersion agree on the sign, and span 0.21 eV, or 18% of r²SCAN+rVV10's value. RPBE, without dispersion, has the same sign as r²SCAN+rVV10.", "zero_point_term_to_add_eV": {"r²SCAN+rVV10": 0.03}}, {"quantity": "desorption energy of what leaves", "definition": "The energy of the products apart less that of the path's end. It includes the surface's relaxation afterwards, and no barrier to it was searched for.", "eV": {"r²SCAN+rVV10": 0.26, "HSE06-D3(BJ)": 0.28, "rev-vdW-DF2": 0.19, "RPBE": -0.14}, "agreement": "The slab's 3 methods with dispersion agree on the sign, and span 0.09 eV, or 35% of r²SCAN+rVV10's value. RPBE, without dispersion, has the opposite sign to r²SCAN+rVV10.", "zero_point_term_to_add_eV": {"r²SCAN+rVV10": -0.04}}], "rate_constants": {"about": "log₁₀ of rates in s⁻¹ over one saddle at one site, by harmonic transition-state theory. Each takes its method's energies, and r²SCAN+rVV10's quantum vibrations of the atoms that the zero-point terms cover, with those under 50 cm⁻¹ raised to that. The spread is that of the methods with dispersion. It isn't the whole error, since tunnelling, other paths, anharmonic motion and the other atoms' entropy are left out. None is given where a barrier is too low for the theory, or from a molecule that the method binds by under 3kT. They haven't been checked against measurements, and aren't rates of growth or etching.", "tables": [{"of": "From the gas over saddle 2. It's for a free site and an ideal gas at 1 Torr, and holds while adsorbed molecules mostly desorb again. None is given where they would mostly fill the site.", "rates": [{"celsius": 550, "log10_per_second": {"r²SCAN+rVV10": null, "HSE06-D3(BJ)": null, "rev-vdW-DF2": 2.0, "RPBE": -3.5}}, {"celsius": 700, "log10_per_second": {"r²SCAN+rVV10": 3.0, "HSE06-D3(BJ)": 3.6, "rev-vdW-DF2": 1.9, "RPBE": -2.8}, "spread_in_decades": 1.7}]}, {"of": "From intermediate 1 over saddle 2.", "rates": [{"celsius": 400, "log10_per_second": {"r²SCAN+rVV10": 0.7, "HSE06-D3(BJ)": -0.1, "rev-vdW-DF2": 1.4, "RPBE": 1.0}, "spread_in_decades": 1.5}, {"celsius": 550, "log10_per_second": {"r²SCAN+rVV10": 3.0, "HSE06-D3(BJ)": 2.4, "rev-vdW-DF2": 3.6, "RPBE": 3.2}, "spread_in_decades": 1.2}, {"celsius": 700, "log10_per_second": {"r²SCAN+rVV10": 4.6, "HSE06-D3(BJ)": 4.1, "rev-vdW-DF2": 5.1, "RPBE": 4.8}, "spread_in_decades": 1.0}]}, {"of": "Backwards from intermediate 1 over saddle 1.", "rates": [{"celsius": 400, "log10_per_second": {"r²SCAN+rVV10": -0.5, "HSE06-D3(BJ)": -1.1, "rev-vdW-DF2": -0.1, "RPBE": 0.1}, "spread_in_decades": 1.0}, {"celsius": 550, "log10_per_second": {"r²SCAN+rVV10": 1.9, "HSE06-D3(BJ)": 1.3, "rev-vdW-DF2": 2.2, "RPBE": 2.3}, "spread_in_decades": 0.9}, {"celsius": 700, "log10_per_second": {"r²SCAN+rVV10": 3.5, "HSE06-D3(BJ)": 3.1, "rev-vdW-DF2": 3.8, "RPBE": 3.9}, "spread_in_decades": 0.7}]}]}, "states": {"about": "All of these are r²SCAN+rVV10's, unless a key names another method. An atom's number is its place in the cell, and a bonded neighbour is any atom within about 1.3 times the sum of the covalent radii, which at a saddle can be a mere contact. Energies count from the surface before the step, with any arriving gas far away. An imaginary wavenumber is from DFT's curvature along a direction that the optimiser's model gave, so its size is a lower limit. Stiff vibrations are the harmonic ones above 1300 cm⁻¹, of the atoms around the reacting bonds alone. A slab's gap and edges are those of the whole thin slab at its k-points, surface states and underside included, so they aren't the material's own. Those points omit Γ, so they can overstate even the slab's gap, and serve only to compare states. Where a molecule has no bound empty level, its LUMO is a state of its box. The dipole is the whole cell's, and is positive where its positive end is on top.", "in_order": [{"state": "the surface before the step", "is": "a minimum", "lengths_Å": {"N119–H125": 1.02}, "stiff_vibrations_per_cm": [3474], "bonded_neighbours_Å": {"N119": "H125 1.02, In10 2.25, In7 2.26, In6 2.26", "H125": "N119 1.02"}, "bader_charges_e": {"N119": -1.35, "H125": 0.35}, "gap_eV": {"r²SCAN+rVV10": 1.17, "HSE06-D3(BJ)": 1.77}, "band_edges_from_the_vacuum_eV": {"r²SCAN+rVV10": {"highest_filled": -5.23, "lowest_empty": -4.07}, "HSE06-D3(BJ)": {"highest_filled": -5.61, "lowest_empty": -3.83}}, "dipole_e_Å": 1.78}, {"state": "the arriving gas", "is": "a molecule of GaC₃H₉", "lengths_Å": {"Ga127–C128": 1.96}, "bonded_neighbours_Å": {"Ga127": "C136 1.96, C128 1.96, C132 1.96", "C128": "H131 1.09, H130 1.09, H129 1.09, Ga127 1.96"}, "bader_charges_e": {"Ga127": 1.31, "C128": -0.41}, "homo_lumo_gap_eV": {"r²SCAN+rVV10": 5.44, "HSE06-D3(BJ)": 6.18}}, {"state": "the adsorbed complex", "is": "a minimum off the path, the lowest that was found with the gas whole, which may lie at another site", "energy_eV": -0.85, "lengths_Å": {"Ga127–C128": 1.98, "Ga127–N119": 2.03, "Ga127–In7": 3.52}, "bonded_neighbours_Å": {"In7": "N22 2.17, N17 2.19, N119 2.21, N19 2.24", "N119": "H125 1.02, Ga127 2.03, In10 2.21, In7 2.21", "Ga127": "C128 1.98, C136 2.02, C132 2.02, N119 2.03", "C128": "H131 1.09, H130 1.09, H129 1.09, Ga127 1.98"}, "bader_charges_e": {"In7": 1.58, "N119": -1.38, "Ga127": 1.4, "C128": -0.39, "sum over the atoms from the gas": -0.15}, "gap_eV": {"r²SCAN+rVV10": 1.12, "HSE06-D3(BJ)": 1.76}, "dipole_e_Å": 1.23, "other_bonds_since_the_reactants": "In6–N119 parted"}, {"state": "the path's start", "is": "a minimum", "energy_eV": -0.47, "lengths_Å": {"C128–H125": 2.2, "Ga127–C128": 2.1, "N119–H125": 1.02, "Ga127–N119": 2.04}, "other_bonds_since_the_reactants": "In6–N119 parted"}, {"state": "saddle 1", "is": "a saddle", "energy_eV": -0.43, "lengths_Å": {"C128–H125": 2.18, "Ga127–C128": 2.23, "N119–H125": 1.02, "Ga127–N119": 2.01}, "angles_deg": {"Ga127–C128–H125": 61, "N119–H125–C128": 124}, "imaginary_wavenumber_per_cm": 273, "bonded_neighbours_Å": {"N119": "H125 1.02, Ga127 2.01, In10 2.24, In7 2.24", "H125": "N119 1.02", "Ga127": "C132 1.97, C136 1.97, C128 2.23, N119 2.01", "C128": "H130 1.08, H131 1.09, H129 1.09, Ga127 2.23, In6 2.58"}, "bader_charges_e": {"N119": -1.32, "H125": 0.26, "Ga127": 1.4, "C128": -0.49}, "gap_eV": {"r²SCAN+rVV10": 1.21, "HSE06-D3(BJ)": 1.82}, "dipole_e_Å": 1.38, "other_bonds_since_the_reactants": "In6–C128 formed, and In6–N119 parted"}, {"state": "intermediate 1", "is": "a minimum", "energy_eV": -2.16, "lengths_Å": {"C128–H125": 2.52, "Ga127–C128": 4.91, "N119–H125": 1.02, "Ga127–N119": 1.96}, "bonded_neighbours_Å": {"N119": "H125 1.02, Ga127 1.96, In10 2.25, In7 2.25", "H125": "N119 1.02", "Ga127": "H124 1.78, N119 1.96, C132 1.97, C136 1.97", "C128": "H131 1.09, H129 1.09, H130 1.09, In6 2.19"}, "bader_charges_e": {"N119": -1.41, "H125": 0.35, "Ga127": 1.38, "C128": -0.38}, "gap_eV": {"r²SCAN+rVV10": 1.21, "HSE06-D3(BJ)": 1.82}, "dipole_e_Å": 1.63, "other_bonds_since_the_reactants": "In6–C128 and H124–Ga127 formed, and In6–N119 parted"}, {"state": "saddle 2", "is": "a saddle", "energy_eV": -0.37, "lengths_Å": {"C128–H125": 1.31, "Ga127–C128": 4.1, "N119–H125": 1.48, "Ga127–N119": 1.9}, "angles_deg": {"Ga127–C128–H125": 28, "N119–H125–C128": 172}, "imaginary_wavenumber_per_cm": 1224, "bonded_neighbours_Å": {"N119": "Ga127 1.90, In7 2.19, In10 2.19", "H125": "C128 1.31", "Ga127": "N119 1.90, C132 1.97, C136 1.98", "C128": "H131 1.09, H129 1.10, H130 1.10, H125 1.31, In6 2.43"}, "bader_charges_e": {"N119": -1.47, "H125": 0.34, "Ga127": 1.37, "C128": -0.4}, "gap_eV": {"r²SCAN+rVV10": 0.85, "HSE06-D3(BJ)": 1.48}, "dipole_e_Å": 1.62, "other_bonds_since_the_reactants": "In6–C128 formed, and In6–N119 parted"}, {"state": "the path's end", "is": "a minimum", "energy_eV": -1.17, "lengths_Å": {"C128–H125": 1.09, "Ga127–C128": 3.45, "N119–H125": 3.53, "Ga127–N119": 1.86}, "bonded_neighbours_Å": {"N119": "Ga127 1.86, In10 2.25, In7 2.25, In6 2.29", "H125": "C128 1.09", "Ga127": "N119 1.86, C136 1.96, C132 1.96", "C128": "H131 1.09, H129 1.09, H125 1.09, H130 1.09"}, "bader_charges_e": {"N119": -1.52, "H125": -0.01, "Ga127": 1.38, "C128": -0.02}, "gap_eV": {"r²SCAN+rVV10": 1.17, "HSE06-D3(BJ)": 1.78}, "dipole_e_Å": 1.79}, {"state": "the surface after the step", "is": "a minimum", "lengths_Å": {"Ga127–N119": 1.86}, "bonded_neighbours_Å": {"N119": "Ga127 1.86, In7 2.25, In10 2.25, In6 2.29", "Ga127": "N119 1.86, C136 1.96, C132 1.96"}, "bader_charges_e": {"N119": -1.52, "Ga127": 1.38}, "gap_eV": {"r²SCAN+rVV10": 1.17, "HSE06-D3(BJ)": 1.77}, "band_edges_from_the_vacuum_eV": {"r²SCAN+rVV10": {"highest_filled": -5.29, "lowest_empty": -4.12}, "HSE06-D3(BJ)": {"highest_filled": -5.68, "lowest_empty": -3.91}}, "dipole_e_Å": 1.74}, {"state": "the leaving gas", "is": "a molecule of CH₄", "lengths_Å": {"C128–H125": 1.09}, "bonded_neighbours_Å": {"H125": "C128 1.09", "C128": "H129 1.09, H130 1.09, H131 1.09, H125 1.09"}, "bader_charges_e": {"H125": 0.0, "C128": 0.02}, "homo_lumo_gap_eV": {"r²SCAN+rVV10": 9.74, "HSE06-D3(BJ)": 10.18}}]}, "structures": {"about": "Positions in Å of the reacting groups and the atoms that hold them, with the vacuum along +z. The slab is periodic in its plane, so two bonded atoms may be printed a cell apart. The minima and saddles are r²SCAN+rVV10's.", "the path's start": "In6 4.14 3.45 17.12; In7 1.14 5.43 17.35; In10 3.92 7.04 17.35; N119 2.73 5.89 18.82; H125 3.22 5.04 18.55; Ga127 3.09 5.28 20.74; C128 4.06 3.59 19.97; H129 3.25 3.12 19.38; H130 4.52 2.81 20.58; H131 4.87 4.06 19.38; C132 1.33 4.83 21.51; H133 1.40 4.32 22.47; H134 0.73 5.74 21.66; H135 0.78 4.17 20.83; C136 4.36 6.59 21.50; H137 3.87 7.55 21.65; H138 4.77 6.27 22.46; H139 5.20 6.73 20.81", "saddle 1": "In6 4.15 3.43 17.23; In7 1.13 5.44 17.32; In10 3.92 7.05 17.33; N119 2.71 5.93 18.84; H125 3.19 5.09 18.51; Ga127 3.06 5.34 20.73; C128 4.07 3.58 19.80; H129 3.09 3.34 19.39; H130 4.56 2.75 20.31; H131 4.76 4.31 19.38; C132 1.36 4.76 21.53; H133 1.51 4.22 22.47; H134 0.72 5.62 21.74; H135 0.82 4.09 20.85; C136 4.41 6.53 21.52; H137 3.97 7.51 21.72; H138 4.81 6.14 22.45; H139 5.25 6.66 20.83", "saddle 2": "In6 4.08 3.55 17.22; In7 1.18 5.40 17.35; In10 3.93 6.99 17.34; N119 2.72 5.92 18.83; H125 3.44 4.67 19.17; Ga127 2.03 7.15 20.09; C128 4.05 3.61 19.65; H129 3.56 2.63 19.64; H130 5.13 3.49 19.61; H131 3.85 4.01 20.65; C132 0.34 6.63 20.95; H133 0.50 5.85 21.69; H134 -0.15 7.47 21.44; H135 -0.36 6.22 20.21; C136 3.37 8.40 20.83; H137 2.91 9.27 21.30; H138 4.00 7.91 21.57; H139 4.04 8.77 20.03", "the path's end": "In6 3.99 3.70 17.28; In7 1.19 5.31 17.30; In10 4.00 6.93 17.30; N119 3.04 5.34 18.57; H125 3.59 2.17 20.01; Ga127 3.05 5.29 20.42; C128 4.56 2.19 20.52; H129 5.05 1.22 20.41; H130 5.20 2.97 20.10; H131 4.39 2.40 21.58; C132 1.47 4.49 21.28; H133 1.68 4.13 22.29; H134 0.68 5.25 21.35; H135 1.09 3.67 20.68; C136 4.57 6.09 21.36; H137 4.32 7.12 21.64; H138 4.81 5.56 22.28; H139 5.45 6.12 20.72"}, "notes_on_the_results": {"doubts": ["The barrier counts from a well 1.31 eV below the whole adsorbed gas, in which a ligand has passed to the surface (In6–C128 formed). It isn't that of a direct exchange."]}, "run_times": ["relaxations with the learned potential PET-MAD and D3(BJ) (126 atoms): 28 s on 8 vCPUs (Intel Xeon).", "search for the step's paths with the learned potential PET-MAD and D3(BJ) (139 atoms): 1,732 s on 16 vCPUs (Intel Xeon).", "r²SCAN+rVV10 relaxation in our DFT code, with the learned potential PET-MAD choosing the steps, 5 runs (126 to 139 atoms): 95 to 1,091 s each on 16 vCPUs (AMD EPYC, Intel Xeon).", "r²SCAN+rVV10 single point in our DFT code, with a search for lower electronic states, 10 runs (126 to 139 atoms): 188 to 684 s each on 16 vCPUs (AMD EPYC, Intel Xeon, Intel Xeon 6975P-C).", "r²SCAN+rVV10 relaxation of a molecule in our DFT code, with the learned potential PET-MAD choosing the steps, 2 runs (5 to 13 atoms): 16 to 36 s each on 8 vCPUs (AMD EPYC).", "r²SCAN+rVV10 single point of a molecule in our DFT code, with a search for lower electronic states, 2 runs (5 to 13 atoms): 24 to 30 s each on 8 vCPUs (AMD EPYC).", "r²SCAN+rVV10 search for saddles and their ends in our DFT code, with the learned potential PET-MAD choosing the steps, 3 runs (139 atoms): 4,198 to 12,857 s each on 16 vCPUs (AMD EPYC, Intel Xeon).", "rev-vdW-DF2 single point of a molecule in our DFT code, with a search for lower electronic states, 2 runs (5 to 13 atoms): 14 to 36 s each on 8 vCPUs (AMD EPYC).", "RPBE single point of a molecule in our DFT code, with a search for lower electronic states, 2 runs (5 to 13 atoms): 8 to 21 s each on 8 vCPUs (AMD EPYC).", "HSE06-D3(BJ) single point of a molecule in our DFT code, with a search for lower electronic states, 2 runs (5 to 13 atoms): 15 to 51 s each on 8 vCPUs (AMD EPYC).", "rev-vdW-DF2 single point in our DFT code, with a search for lower electronic states (126 atoms): 379 s on 16 vCPUs (Intel Xeon).", "RPBE single point in our DFT code, with a search for lower electronic states (126 atoms): 162 s on 16 vCPUs (AMD EPYC).", "HSE06-D3(BJ) single point in our DFT code, with a search for lower electronic states (126 atoms): 1,490 s on 16 vCPUs (AMD EPYC).", "rev-vdW-DF2 single points on 6 structures in our DFT code, with a search for lower electronic states (139 atoms): 1,904 s on 16 vCPUs (AMD EPYC).", "RPBE single points on 6 structures in our DFT code, with a search for lower electronic states (139 atoms): 2,270 s on 16 vCPUs (Intel Xeon).", "HSE06-D3(BJ) single points on 6 structures in our DFT code, with a search for lower electronic states (139 atoms): 211 s on one H100.", "r²SCAN+rVV10 force constants by finite differences in our DFT code, 7 runs (126 to 139 atoms): 1,414 to 6,158 s each on 16 vCPUs (AMD EPYC, Intel Xeon).", "r²SCAN+rVV10 force constants by finite differences in our DFT code, 2 runs (5 to 13 atoms): 96 to 447 s each on 8 vCPUs (AMD EPYC)."]}